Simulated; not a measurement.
{"material": "amorphous SiO₂/largely crystalline HfO₂ with an oxide layer of Po, at 3.6×10¹⁴ cations/cm²", "family": "thinner and thicker dipole layers between amorphous silica and largely crystalline hafnia", "design": {"dopant": "Po", "codopant": null, "share": 50, "cations": 4}, "added_cations_1e14_per_cm2": {"Po": 3.63}, "method": "Learned potentials made this structure. NEP89 quenched the two films, and PET-MAD relaxed them, and then, with every mass set to 25 u, melted the middle of the stack at 5000 K, held it at 3200 K for 4.5 ps, cooled it to 1400 K in 9 ps and then to 100 K, and relaxed it. r²SCAN at 500 eV (PAW, Γ point, dipole correction) then relaxed it for up to 12 steps, towards 0.12 eV/Å. Atoms tagged 0 stayed where the potentials put them, and those tagged 2 moved as one body. The undoped stacks' and crystalline oxides' values were calculated beforehand in the DFT code, with the same PAW files. A threshold shift is the vacuum step of a blank, which is the same stack with a layer of HfO₂, less this stack's. The blank's layer has as many cations as this one. What HSE06 adds to the blank is taken from a blank with eight. No cell was tested for whether bonds still join the silica to the hafnia.", "check_against_measurements": "At this dose the method failed its check. With La, Al and Y, mean shifts from the blank were 0.165 V off, where predicting no shift gives 0.166, though the three came out in the measured order. From the stack with no layer, which wasn't the check's zero, they were 0.05 V off. The measured values were interpolated or scaled from other doses, and the other elements and quantities are unchecked at this one. No measured shift was compared for Po.", "limits": "There is no silicon channel, gate metal or fixed charge, and the layer was put at the interface by hand. The potentials have no explicit long-range electrostatics. PET-MAD's energies favour large dipoles more than r²SCAN's do, so it probably exaggerates differences between layers. The slab's free faces can set its gap. The melt's height is fixed by an assumed volume for each oxide, which the added thickness mostly repeats.", "note": "This is one small glass. Its step scatters from glass to glass by 0.6 to 1.2 V, depending on the layer, so only the mean of many is a prediction. A state's shares are as the DFT code divides it among the atoms, and another division would give other shares.", "zero_of_the_shifts": "The blank only adds HfO₂ to HfO₂, which should shift nothing, yet its vacuum step lies 0.21 ± 0.05 V from that of the stack with no layer, for an unknown cause. So the zero of these shifts is unsure by about that much, and those from the blank were mostly more negative than the measured ones.", "threshold_shift_of_all_cells_V": {"mean": -0.795, "standard_error": 0.072, "cells": 125, "mean_from_the_stack_with_no_layer": -0.567}, "r2SCAN": {"vacuum_step_hafnia_less_silica_eV": -0.664, "slab_gap_eV": 3.805, "highest_filled_state_shares": {"Si": 0.0, "O": 0.95, "Hf": 0.05, "Po": 0.0}, "lowest_empty_state_shares": {"Si": 0.02, "O": 0.51, "Hf": 0.07, "Po": 0.4}, "threshold_shift_V": -1.029, "largest_force_left_eV_per_angstrom": 0.051, "dopants": {"Po": {"effective_coordination_number": 3.67, "oxygen_bond_angstrom": 2.067, "share_of_its_oxygens_on_Si": 0.4, "share_of_its_oxygens_on_Hf": 0.73}}, "Si_O_Si_bridges": 42, "oxygens_on_one_Si": 13, "O_O_bonds": 0}, "structure_from_the_learned_potentials": {"cell_angstrom": [10.5, 10.5, 28.0], "elements": "Si Si O O O Si O Si Si O O Si O O Si O O O O O O Si O O Si Si Si Si O O O Si O O O O Si O Si O O O O O Si O O O Si O O Si O Si O O Si O O O Si O Si O O O O O Si O Si O Hf O Hf O O O O O O O O O Hf Hf Hf Hf O O O O O O O Hf Hf Hf O O O O O Hf Hf O O O O Hf O Hf O O O Hf O Hf Hf O Hf O O Hf O O O O Hf Hf Hf O Hf O O O O O Hf O Hf O O O O O O Po Po O Po O Po O O O", "tags": "110100111011100001001011010000100110001000000011011111000101111100111011111111111121212121222112112221222221222212122122121212212121112121111222111111111111", "positions_angstrom": [[8.946, 5.84, 14.622], [5.718, 7.516, 9.452], [6.332, 1.3, 5.15], [6.97, 2.662, 17.053], [5.314, 8.679, 8.358], [4.929, 1.329, 6.004], [5.455, 0.97, 11.987], [8.274, 3.521, 10.464], [1.338, 0.776, 12.448], [9.841, 3.925, 6.878], [6.922, 2.966, 11.145], [8.991, 10.265, 13.05], [1.039, 3.66, 11.368], [1.359, 10.039, 5.397], [8.41, 9.022, 7.345], [3.289, 8.158, 5.577], [5.456, 6.79, 6.374], [8.898, 4.798, 11.184], [3.045, 9.826, 7.59], [9.927, 9.384, 6.916], [4.5, 6.601, 9.972], [8.284, 3.799, 7.339], [1.102, 1.151, 10.877], [0.098, 10.288, 12.835], [10.483, 0.13, 6.042], [9.518, 6.178, 11.696], [7.74, 1.018, 5.925], [6.879, 6.454, 7.068], [4.402, 2.863, 6.084], [0.426, 1.409, 6.912], [9.319, 2.308, 10.667], [3.821, 6.833, 6.356], [3.861, 0.31, 5.314], [5.783, 9.452, 15.272], [2.386, 2.659, 15.762], [8.003, 7.577, 6.74], [0.567, 2.962, 7.304], [3.082, 6.84, 7.835], [0.405, 2.52, 10.437], [7.867, 2.301, 6.911], [8.279, 9.181, 8.937], [9.19, 0.723, 5.171], [6.716, 6.516, 8.688], [3.444, 5.372, 5.73], [4.472, 10.071, 8.363], [1.948, 3.514, 6.729], [6.695, 5.077, 17.618], [4.197, 10.372, 9.967], [2.856, 9.693, 5.96], [7.475, 6.154, 15.223], [7.996, 1.146, 12.957], [3.434, 5.808, 9.023], [6.617, 8.12, 10.654], [5.74, 3.66, 17.86], [8.104, 3.951, 8.931], [0.556, 2.949, 8.922], [3.469, 4.04, 6.68], [1.208, 1.938, 13.562], [7.447, 10.14, 6.707], [8.696, 9.643, 14.522], [6.63, 2.003, 12.407], [3.082, 5.022, 12.385], [1.785, 5.087, 11.45], [0.627, 6.146, 11.931], [3.98, 4.497, 8.185], [5.157, 0.792, 7.538], [2.162, 5.477, 9.918], [8.412, 9.523, 11.713], [4.28, 10.404, 11.612], [7.414, 4.981, 6.643], [8.187, 8.561, 10.441], [9.198, 7.32, 10.591], [7.667, 1.388, 18.727], [5.019, 6.862, 14.183], [5.593, 5.895, 15.871], [2.419, 2.695, 19.11], [0.636, 0.284, 16.738], [4.44, 4.818, 17.986], [9.269, 2.59, 19.24], [2.267, 8.554, 15.49], [4.765, 7.337, 16.962], [9.482, 5.564, 18.202], [2.362, 9.6, 22.841], [6.067, 2.908, 19.272], [2.359, 2.916, 21.315], [3.915, 6.644, 18.756], [5.859, 8.164, 21.321], [7.896, 6.64, 18.637], [4.11, 6.761, 20.835], [7.768, 8.122, 17.27], [9.361, 9.596, 22.846], [7.609, 9.283, 21.028], [2.359, 1.539, 22.788], [2.426, 8.024, 18.952], [2.884, 0.28, 12.368], [4.112, 0.25, 22.413], [2.033, 9.39, 17.292], [5.894, 9.15, 17.44], [2.36, 6.79, 22.791], [0.61, 9.283, 21.025], [0.613, 6.762, 20.834], [9.345, 0.176, 18.505], [0.61, 4.033, 21.023], [5.86, 2.916, 21.316], [7.611, 0.249, 22.414], [2.358, 4.348, 22.842], [7.608, 6.763, 20.835], [1.875, 5.929, 16.719], [4.109, 1.512, 20.832], [7.61, 5.499, 22.414], [0.612, 1.511, 20.83], [9.36, 2.915, 21.315], [0.578, 3.116, 17.279], [5.861, 4.344, 22.844], [1.427, 4.421, 14.332], [4.11, 5.5, 22.416], [7.611, 1.511, 20.831], [0.273, 2.895, 15.27], [0.611, 5.499, 22.413], [9.36, 6.786, 22.788], [0.473, 1.541, 18.595], [4.11, 4.034, 21.027], [4.021, 10.033, 17.355], [9.36, 8.165, 21.319], [5.896, 0.201, 18.927], [4.113, 9.286, 21.024], [9.36, 1.535, 22.784], [4.449, 2.569, 17.4], [2.361, 8.166, 21.318], [2.607, 3.894, 17.456], [0.611, 0.25, 22.411], [10.147, 6.812, 15.209], [4.004, 1.084, 18.737], [2.213, 5.423, 18.998], [5.859, 9.594, 22.85], [4.175, 4.585, 15.37], [9.361, 4.346, 22.842], [2.126, 0.263, 18.865], [9.359, 9.634, 16.702], [9.39, 7.809, 19.345], [0.552, 6.648, 18.608], [5.861, 1.534, 22.783], [7.611, 4.034, 21.025], [5.857, 6.785, 22.79], [4.646, 8.992, 12.314], [8.774, 6.456, 13.09], [9.375, 4.291, 14.777], [3.189, 3.423, 13.952], [1.685, 6.713, 14.844], [9.153, 1.6, 15.583], [7.155, 1.46, 15.327], [5.792, 7.8, 19.164], [6.15, 8.38, 13.613], [7.435, 0.089, 16.98], [0.273, 8.294, 17.34], [6.204, 2.831, 13.728]]}, "structure_after_r2SCAN": {"cell_angstrom": [10.5, 10.5, 28.0], "elements": "Si Si O O O Si O Si Si O O Si O O Si O O O O O O Si O O Si Si Si Si O O O Si O O O O Si O Si O O O O O Si O O O Si O O Si O Si O O Si O O O Si O Si O O O O O Si O Si O Hf O Hf O O O O O O O O O Hf Hf Hf Hf O O O O O O O Hf Hf Hf O O O O O Hf Hf O O O O Hf O Hf O O O Hf O Hf Hf O Hf O O Hf O O O O Hf Hf Hf O Hf O O O O O Hf O Hf O O O O O O Po Po O Po O Po O O O", "tags": "110100111011100001001011010000100110001000000011011111000101111100111011111111111121212121222112112221222221222212122122121212212121112121111222111111111111", "positions_angstrom": [[8.844, 6.014, 14.536], [5.716, 7.512, 9.451], [6.332, 1.3, 5.15], [6.8, 2.754, 16.964], [5.314, 8.679, 8.358], [4.929, 1.329, 6.004], [5.312, 1.135, 11.956], [8.26, 3.554, 10.467], [1.276, 0.818, 12.459], [9.841, 3.925, 6.878], [6.883, 3.035, 11.113], [8.91, 10.317, 13.031], [1.026, 3.688, 11.357], [1.359, 10.039, 5.397], [8.41, 9.022, 7.345], [3.289, 8.158, 5.577], [5.456, 6.79, 6.374], [8.883, 4.83, 11.186], [3.045, 9.826, 7.59], [9.927, 9.384, 6.916], [4.499, 6.595, 9.967], [8.284, 3.799, 7.339], [1.068, 1.169, 10.877], [0.021, 10.352, 12.838], [10.483, 0.13, 6.042], [9.505, 6.226, 11.64], [7.74, 1.018, 5.925], [6.879, 6.454, 7.068], [4.402, 2.863, 6.084], [0.426, 1.409, 6.912], [9.302, 2.343, 10.689], [3.821, 6.833, 6.356], [3.861, 0.31, 5.314], [5.69, 9.531, 15.184], [2.243, 2.782, 15.73], [8.003, 7.577, 6.74], [0.567, 2.962, 7.304], [3.082, 6.84, 7.835], [0.387, 2.542, 10.438], [7.867, 2.301, 6.911], [8.279, 9.181, 8.937], [9.19, 0.723, 5.171], [6.716, 6.516, 8.688], [3.444, 5.372, 5.73], [4.472, 10.071, 8.363], [1.948, 3.514, 6.729], [6.524, 5.171, 17.458], [4.163, 10.417, 9.945], [2.856, 9.693, 5.96], [7.35, 6.365, 15.062], [7.867, 1.142, 12.871], [3.433, 5.808, 9.019], [6.62, 8.098, 10.655], [5.573, 3.764, 17.771], [8.104, 3.951, 8.931], [0.556, 2.949, 8.922], [3.469, 4.04, 6.68], [1.131, 2.01, 13.535], [7.447, 10.14, 6.707], [8.602, 9.742, 14.515], [6.558, 2.08, 12.371], [3.055, 5.059, 12.363], [1.764, 5.119, 11.428], [0.608, 6.186, 11.891], [3.98, 4.497, 8.185], [5.157, 0.792, 7.538], [2.145, 5.488, 9.892], [8.398, 9.498, 11.713], [4.218, 10.488, 11.59], [7.414, 4.981, 6.643], [8.179, 8.557, 10.429], [9.212, 7.332, 10.499], [7.502, 1.5, 18.66], [4.862, 6.968, 14.082], [5.478, 6.02, 15.769], [2.251, 2.798, 19.034], [0.443, 0.394, 16.668], [4.286, 4.899, 18.04], [9.098, 2.703, 19.142], [2.108, 8.699, 15.382], [4.616, 7.421, 16.878], [9.312, 5.689, 18.108], [2.19, 9.718, 22.757], [5.92, 3.023, 19.184], [2.187, 3.033, 21.232], [3.749, 6.758, 18.681], [5.687, 8.282, 21.237], [7.73, 6.754, 18.574], [3.938, 6.879, 20.751], [7.596, 8.203, 17.176], [9.189, 9.714, 22.762], [7.437, 9.401, 20.944], [2.187, 1.657, 22.704], [2.266, 8.14, 18.861], [2.819, 0.302, 12.374], [3.94, 0.368, 22.329], [1.874, 9.52, 17.207], [5.731, 9.265, 17.364], [2.188, 6.908, 22.707], [0.438, 9.401, 20.941], [0.441, 6.88, 20.75], [9.184, 0.282, 18.456], [0.438, 4.151, 20.939], [5.688, 3.034, 21.232], [7.439, 0.367, 22.33], [2.186, 4.466, 22.758], [7.436, 6.881, 20.751], [1.778, 6.063, 16.642], [3.937, 1.63, 20.748], [7.438, 5.617, 22.33], [0.44, 1.629, 20.746], [9.188, 3.033, 21.231], [0.412, 3.252, 17.204], [5.689, 4.462, 22.761], [1.334, 4.54, 14.261], [3.938, 5.617, 22.332], [7.439, 1.629, 20.747], [0.136, 3.038, 15.204], [0.439, 5.617, 22.329], [9.188, 6.904, 22.704], [0.301, 1.657, 18.514], [3.938, 4.152, 20.943], [3.866, 10.153, 17.261], [9.188, 8.283, 21.236], [5.727, 0.307, 18.847], [3.941, 9.404, 20.94], [9.188, 1.653, 22.7], [4.293, 2.672, 17.319], [2.189, 8.284, 21.234], [2.454, 4.018, 17.429], [0.439, 0.368, 22.328], [10.035, 6.983, 15.137], [3.843, 1.192, 18.664], [2.033, 5.534, 18.932], [5.687, 9.711, 22.766], [4.111, 4.661, 15.333], [9.189, 4.464, 22.759], [1.964, 0.379, 18.774], [9.19, 9.69, 16.687], [9.205, 7.936, 19.244], [0.38, 6.762, 18.55], [5.689, 1.652, 22.699], [7.439, 4.152, 20.942], [5.685, 6.903, 22.706], [4.68, 9.097, 12.254], [8.729, 6.601, 12.989], [9.27, 4.472, 14.688], [3.073, 3.513, 13.95], [1.559, 6.856, 14.787], [8.99, 1.806, 15.433], [7.022, 1.554, 15.276], [5.633, 7.909, 19.071], [6.081, 8.42, 13.582], [7.295, 0.194, 16.918], [0.14, 8.39, 17.272], [6.189, 2.923, 13.696]]}, "run_times": ["melt and quench of 2 cells with the learned potential PET-MAD, 64 runs (156 atoms): 1,996 to 5,693 s each on 4 vCPUs (AMD EPYC, Intel Xeon).", "r²SCAN relaxation, 128 runs (156 atoms): 351 to 2,498 s each on 16 vCPUs (AMD EPYC, Intel Xeon).", "HSE06 single point, 4 runs (156 atoms): 860 to 1,402 s each on 16 vCPUs (AMD EPYC, Intel Xeon)."]}